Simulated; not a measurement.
{"formula": "FeRh5Zn4", "space_group": "P4/mmm", "property": "Bader charges", "method": {"name": "r²SCAN, with Bader's analysis of the density", "program": "our DFT code", "known_error": "In our tests on over 100 crystals, our DFT code's and VASP's mean charges of an element differed by 0.01 e in the median, and by about 0.3 e at most, in perchlorates, where our DFT code's match a calculation with all the electrons."}, "notes": ["Sites are numbered by element in the order of the structure's list, and are given only where an element's atoms differ by 0.05 e or more.", "A Bader charge is not an oxidation state: in a salt it's usually smaller, and in an alloy it also counts how the atoms share the space.", "Our own script averages the atoms' charges, and gives any maximum of the density on a bond between two like atoms of a non-metal or metalloid to those atoms.", "Electrons between the atoms, as in an electride, count as an atom's unless the density has a maximum there.", "The remaining notes are on the crystal's structure and ground state.", "r²SCAN puts the magnetic metals Cr, Fe and Co too low in energy beside many of their compounds, so one that has been made can seem unstable, most of all where that element is among its competing phases.", "r²SCAN can give a metal moments that are too large, or that the real one lacks, and can choose the wrong order."], "structure": {"cell": {"a": 2.994, "c": 14.848}, "sites": [["Fe", "1a", 0, 0, 0], ["Rh", "1d", 0.5, 0.5, 0.5], ["Rh", "2h", 0.5, 0.5, 0.0979], ["Rh", "2h", 0.5, 0.5, 0.2992], ["Zn", "2g", 0, 0, 0.2007], ["Zn", "2g", 0, 0, 0.4]], "relaxed_in": "r²SCAN", "starting_structure": "a calculated one from the Alexandria database"}, "values": {"mean_charges_e": {"Fe": 0.75, "Rh": -0.51, "Zn": 0.45}, "charges_of_unlike_sites_e": {"Rh1": -0.47, "Rh2": -0.56, "Rh3": -0.48}, "mean_basin_volumes_Å3": {"Fe": 9.9, "Rh": 16.2, "Zn": 10.5}}, "ground_state": {"method": "r²SCAN", "program": "our DFT code", "energy_above_hull_meV_per_atom": 1, "magnetic_order": "ferromagnetic"}, "run_times": {"this_property": ["Our DFT code, r²SCAN single point with Bader charges (10 atoms, 1,152 k-points, spin-polarised): 50 s on 16 vCPUs (AMD EPYC)."]}}